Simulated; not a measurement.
{"formula": "BaAc2NpN5", "space_group": "Immm", "property": "refractive index and optical absorption", "method": {"name": "r²SCAN by independent particles, moved to HSE06's gap, without excitons, local fields, phonons or spin–orbit coupling", "program": "dft", "known_error": "In our tests on 54 crystals with direct gaps over 1.2 eV, it missed the refractive index measured below the gap by 3% on average, while Abbe numbers were about a quarter too high, and absorption near the edge was often only half the measured."}, "notes": ["The onsets share the error of HSE06's gap. In our three tests on gaps that end in an empty f level, HSE06 without spin–orbit coupling lay 0 to 1.1 eV above the measured optical gap.", "Coordinates of k are in the reciprocal axes of the conventional cell.", "The remaining notes are on the crystal's structure and ground state.", "With spin–orbit coupling a gap in r²SCAN is usually too narrow, so it needn't be nearer the real one than the gap without."], "caution": "Some of these results are doubtful; see the notes after them.", "structure": {"cell": {"a": 4.232, "b": 6.399, "c": 12.32}, "sites": [["Ba", "2a", 0, 0, 0], ["Ac", "4j", 0.5, 0, 0.2809], ["Np", "2c", 0.5, 0.5, 0], ["N", "2d", 0.5, 0, 0.5], ["N", "8l", 0, 0.2236, 0.3722]], "relaxed_in": "r²SCAN", "starting_structure": "a calculated one from the Alexandria database"}, "values": {"refractive_index_at_long_wavelengths": 2.86, "electronic_permittivity": 8.17, "refractive_index_at_589_nm": 3.39, "refractive_index_at_589_nm_by_polarisation": {"along a": 3.38, "along b": 3.46, "along c": 3.32}, "birefringence_at_long_wavelengths": 0.146, "birefringence_at_589_nm": 0.141, "abbe_number": null, "onset_of_direct_absorption_at_1_per_μm_eV": 1.69, "onset_above_band_gap_eV": 0.3, "onset_of_direct_absorption_at_10_per_μm_eV": 2.28, "direct_absorption_at_589_nm_per_μm": 5.3, "efficiency_of_an_ideal_solar_cell_0.5_μm_thick_by_direct_absorption_percent": 24.3}, "ground_state": {"method": "r²SCAN", "program": "dft", "energy_above_hull_meV_per_atom": 69, "magnetic_order": "none"}, "notes_on_the_results": {"notes": ["Every transition is moved up by 1.00 eV, which makes the least direct gap 1.47 eV, as in HSE06. The band gap in HSE06 is 1.39 eV, and without phonons nothing is absorbed between the two.", "The transition across r²SCAN's least direct gap, at the zone-boundary point k = (0, 0, 1), is forbidden or nearly so: its Kane energy 2|p|²/m is under 0.01 eV. No transition at that point up to 3.0 eV higher has a mean Kane energy of 1 eV.", "Some polarisation reaches 1 per μm at 1.53 eV, and at 1.81 eV all of them do, a spread of 0.28 eV. By axis, it is first reached at 1.81 eV along a, 1.75 eV along b and 1.53 eV along c.", "Up to 8 eV, the mean ε₂, smoothed by 0.1 eV, has peaks of 6.8 at 2.9 eV and 10 at 6.3 eV.", "Light of 589 nm lies above the direct gap, so the index there is the real part of a complex one, which we haven't tested and which can change fast with the wavelength. The mean index rises by 0.3855 from 656 to 486 nm, for an Abbe number of 6.2, which doesn't count, since the crystal absorbs at or near those wavelengths.", "The mean indices, the absorption, its onsets and the efficiency are from n and k averaged over the three principal polarisations, whose permittivities are the eigenvalues of the complex tensor. The electronic permittivity is the mean of those eigenvalues in the static limit, and so needn't be the mean index squared. At 589 nm the three polarisations have indices of 3.32, 3.38 and 3.46, and coefficients 4πk/λ of 4.9, 2.4 and 8.7 per μm. Where the polarisations differ much, a real film or powder can be far from their mean, depending on its grains' size and orientation.", "Sunlight (AM1.5G) offers 33.3 mA/cm² above the band gap of 1.39 eV, of which a film 500 nm thick on a mirror, with no reflection at its front, absorbs 24.3 by direct transitions. With only the radiative loss of a perfect absorber with that gap, a film's efficiency would be 24.3%. That is as uncertain as the absorption near the edge.", "The shift exceeds the gap that it corrects, so the strength of the absorption near the edge is uncertain. With an empty 5f shell, the real absorption can begin far under HSE06's gap. UO₃'s begins about 1 eV under it (Wei et al., Chem. Sci. 16, 6744, 2025), and uranyl salts absorb from 2.5 eV (Skrodzki et al., Sci. Rep. 8, 11629, 2018), though our HSE06 gives UO₂F₂ a gap of 5.0 eV. If p, d or f levels of Np form a band edge, spin–orbit coupling mixes them, which can brighten a weak or forbidden transition, though not one that parity forbids, and can shrink the spread between polarisations. r²SCAN misplaces the f levels of Np, so the transitions from or to them are unreliable.", "Spin–orbit coupling, which is left out, narrows the least direct gap by 0.12 eV, and may move the onsets by as much. A solar cell's efficiency could be far from this one.", "The remaining notes are on the crystal's structure and ground state.", "In r²SCAN, a gap as narrow as this crystal's is often half the real one, or less."]}, "run_times": {"this_property": ["HSE06 single point with band energies (9 atoms, 135 k-points, bands at 8 k-points): 9.0 min on 16 vCPUs (Intel Xeon).", "r²SCAN single point with independent-particle optics, 2 runs (9 atoms, 192 k-points): 33 s (1 k-point for the optics, 53 empty bands) and 6.8 min (75 empty bands, k·p interpolation between the k-points) on 4 vCPUs (Intel Xeon).", "Together these used 2.9 vCPU-hours."]}}